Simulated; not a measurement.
{"formula": "LaSbOSe2", "space_group": "P4/nmm", "property": "surface energy and work function", "of": {"face": "(0 0 1)", "termination": "Se, with Sb at 0.32 Å beneath it as cut"}, "method": {"name": "r²SCAN+rVV10 on a slab", "program": "dft", "known_error": "In our r²SCAN tests, work functions were 0.2 eV too low on average and up to 0.7 (37 faces of 16 crystals), and five elements' mean surface energies within 21% of measurement; compounds' are untested."}, "notes": ["The surface stress is rough: in our test on one face of a metal, it went from 0.8 to 1.9 N/m with the mesh and the thickness.", "Layers, chains or molecules can stay where the learned potential left them, with forces under the limit, so the outer atoms' moves are unsure.", "The cut breaks only long contacts, 12.1 Sb–Se (3.48 Å) per nm², for the two new faces together.", "The slab is bare and stoichiometric. A learned potential (PET-OMat) chose its cut and starting positions, from which r²SCAN+rVV10 relaxed it, with its middle held. A reconstruction may have been missed, and no other thickness was tried.", "The values leave out spin–orbit coupling.", "The remaining notes are on the crystal's structure and ground state.", "The ground state's two gaps alone don't show whether spin–orbit coupling has inverted the bands."], "caution": "The crystal's structure or ground state is in some doubt; see the notes after the results.", "structure": {"origin_choice": 2, "cell": {"a": 4.074, "c": 14.41}, "sites": [["La", "2c", 0.25, 0.25, 0.0857], ["Sb", "2c", 0.25, 0.25, 0.632], ["O", "2a", 0.75, 0.25, 0], ["Se", "2c", 0.25, 0.25, 0.3903], ["Se", "2c", 0.25, 0.25, 0.8077]], "relaxed_in": "r²SCAN+rVV10", "starting_structure": "a calculated one, made by putting other elements into a structure from the Materials Project or the Crystallography Open Database and relaxing it with the learned potential PET-OMat", "slab": {"atoms": 10, "thickness_A": 14.4, "surface_cell": {"a": 4.07, "b": 4.07, "gamma": 90.0}}}, "values": {"surface_energy_J_per_m2": 0.24, "work_function_eV": 4.86, "tensile_surface_stress_averaged_over_directions_N_per_m": 0.3, "outer_atoms_move_out_from_slab_middle_A": {"Se": 0.01}}, "ground_state": {"method": "r²SCAN+rVV10", "program": "dft", "energy_above_hull_meV_per_atom": 0, "magnetic_order": "none"}, "notes_on_the_results": {"notes": ["The slab has a gap of 0.14 eV, at whose middle the Fermi level is taken.", "The remaining notes are on the crystal's structure and ground state.", "The ground state's bands, in r²SCAN+rVV10, touch or overlap only slightly, and that functional can close a real gap."]}, "run_times": {"this_property": ["The learned potential PET-OMat, first guess at the structure, which DFT may not use (10 atoms): 13 s on 4 vCPUs (AMD EPYC).", "The learned potential PET-OMat, screening and relaxations of candidate slabs (at most 128 atoms, 14 faces): 4.6 min on 16 vCPUs (AMD EPYC).", "r²SCAN+rVV10 relaxation in a fixed cell (10 atoms, 81 k-points, cell with vacuum, 6 steps): 8 s on 16 vCPUs (AMD EPYC).", "r²SCAN+rVV10 single point (10 atoms, 196 k-points, cell with vacuum): 25 s on 4 vCPUs (Intel Xeon).", "r²SCAN+rVV10 single point (10 atoms, 980 k-points): 22 s on 16 vCPUs (Intel Xeon).", "r²SCAN+rVV10 single point with band energies (10 atoms, 196 k-points, bands at 23 k-points, cell with vacuum): 6 s on 16 vCPUs (AMD EPYC).", "Together these used 86 vCPU-minutes."]}}